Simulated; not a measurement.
{"formula": "Mg2TeS", "space_group": "P3m1", "property": "band gap", "method": {"name": "HSE06, without phonons or spin–orbit coupling, but for the values that name the coupling", "program": "dft", "known_error": "In our tests on 150 semiconductors to which it gave 1 to 4 eV, HSE06 missed the measured gap by 0.3 eV on average, and was up to about 1 eV too narrow in ionic ones."}, "notes": ["The change that spin–orbit coupling makes to the gap is from HSE06 made self-consistent with it.", "In our tests on 16 gaps under 4 eV, HSE06 with the coupling was 0.2 eV narrower than measured on average, and it can be 1 eV narrower in an ionic crystal."], "caution": "The crystal's structure or ground state is in some doubt; see the notes after the results.", "structure": {"cell": {"a": 4.275, "c": 6.96}, "sites": [["Mg", "1a", 0, 0, 0], ["Mg", "1b", "1/3", "2/3", 0.4371], ["Te", "1a", 0, 0, 0.5984], ["S", "1b", "1/3", "2/3", 0.0867]], "relaxed_in": "r²SCAN+rVV10", "starting_structure": "a calculated one from the Open Quantum Materials Database"}, "values": {"band_gap_eV": 2.4, "gap_type": "direct", "valence_top_at": "Γ", "conduction_bottom_at": "Γ", "least_direct_gap_eV": 2.4, "band_gap_with_spin_orbit_eV": 2.11, "least_direct_gap_with_spin_orbit_eV": 2.11}, "ground_state": {"method": "r²SCAN+rVV10", "program": "dft", "energy_above_hull_meV_per_atom": 91, "band_gap_eV": 2.1, "band_gap_with_spin_orbit_eV": 1.83, "magnetic_order": "none"}, "notes_on_the_results": {"notes": ["The remaining notes are on the crystal's structure and ground state.", "Another structure of this formula, one from Alexandria in space group I-42d, lies 35 meV per atom below the crystal."]}, "run_times": {"this_property": ["HSE06 single point, 2 runs (4 atoms): 6 s (36 k-points) and 9 s (108 k-points) on 16 vCPUs (AMD EPYC).", "HSE06+SOC single point (4 atoms, 36 k-points): 16 s on 16 vCPUs (AMD EPYC).", "Together these used 8.3 vCPU-minutes."]}}